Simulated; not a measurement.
{"formula": "V7S8", "space_group": "P-1", "property": "surface energy and work function", "of": {"face": "(1 0 0)", "terminations": ["2 S, with 4 V at 1.02 Å, 2 S at 2.03 Å, 2 S at 3.03 Å and V at 3.97 Å beneath it as cut", "2 S, with 2 V at 0.97 Å beneath it as cut"]}, "method": {"name": "r²SCAN on a slab", "program": "dft", "known_error": "In our r²SCAN tests on four faces of Fe and Ni, work functions were 0.25 to 1.0 eV too low, and Fe's mean surface energy matched measurement; other magnets' are untested."}, "notes": ["The slab was started in the crystal's magnetic order, and no other was tried at the face.", "The surface stress is rough: in our test on one face of a metal, it went from 0.8 to 1.9 N/m with the mesh and the thickness.", "The moments are sizes, for each element's outermost atoms, however deep those lie. Each is within a sphere whose radius is about 0.4 of its atom's shortest bond, so a change in that bond at the face changes the value by that alone.", "The cut breaks 17.4 V–S (2.41 to 2.56 Å) bonds per nm², for the two new faces together.", "The slab's two sides differ, so its energy and stress are their means, and any pair of numbers is in the order of the terminations.", "The slab is bare and stoichiometric. A learned potential (PET-OMat) chose its cut and starting positions, from which r²SCAN relaxed it, with its middle held. A reconstruction may have been missed, and no other thickness was tried.", "The remaining notes are on the crystal's structure and ground state.", "A non-collinear magnetic order, of which none was calculated, may be lower.", "r²SCAN can give a metal moments that are too large, or that the real one lacks, and can choose the wrong order.", "r²SCAN's large moments on V made several metals' volumes over 5% too large in our tests."], "caution": "The crystal's structure or ground state is in some doubt; see the notes after the results.", "structure": {"cell": {"a": 6.925, "b": 7.015, "c": 6.731, "alpha": 58.68, "beta": 75.11, "gamma": 60.7}, "sites": [["V", "1a", 0, 0, 0], ["V", "1c", 0, 0.5, 0], ["V", "1d", 0.5, 0, 0], ["V", "2i", -0.0053, 0.7317, 0.498], ["V", "2i", 0.4914, 0.259, 0.4848], ["S", "2i", 0.1669, 0.0392, 0.2588], ["S", "2i", 0.1694, 0.549, 0.2385], ["S", "2i", 0.334, 0.9603, 0.7484], ["S", "2i", 0.3326, 0.4561, 0.7438]], "relaxed_in": "r²SCAN", "starting_structure": "a calculated one from the Alexandria database", "slab": {"atoms": 30, "thickness_A": 12.1, "surface_cell": {"a": 7.01, "b": 6.74, "gamma": 121.5}}}, "values": {"mean_surface_energy_J_per_m2": 1.13, "work_function_eV": [4.57, 5.15], "mean_tensile_surface_stress_averaged_over_directions_N_per_m": 0.3, "outer_atoms_move_out_from_slab_middle_A": [{"S": 0.01}, {"S": -0.06}], "moment_within_spheres_of_topmost_atoms_μB": [{"V": 2.06}, {"V": 1.9}], "their_moment_within_spheres_in_the_crystal_μB": [{"V": 2.02}, {"V": 1.88}]}, "ground_state": {"method": "r²SCAN", "program": "dft", "energy_above_hull_meV_per_atom": 8, "magnetic_order": "ferrimagnetic", "kind_of_order_is_decided_in_this_method": false}, "notes_on_the_results": {"notes": ["Another cut of this face gives 1.13 J/m², as the mean of its two sides.", "The remaining notes are on the crystal's structure and ground state.", "The magnetic order is undecided, since the lowest states are too close to rank with confidence.", "In its magnetic order, a distortion shifts atoms by up to 0.04 Å, which is averaged out in the structure that is given.", "The ground state's bands, in r²SCAN, touch or overlap only slightly, and that functional can close a real gap."]}, "run_times": {"this_property": ["The learned potential PET-OMat, first guess at the structure, which DFT may not use (15 atoms): 12 s on 4 vCPUs (AMD EPYC).", "The learned potential PET-OMat, screening and relaxations of candidate slabs, 5 runs: from 12 s (at most 96 atoms) to 7.2 min (at most 96 atoms, 16 faces) on 16 vCPUs (AMD EPYC), summing to 14 min.", "r²SCAN relaxation in a fixed cell, 6 runs (spin-polarised, cell with vacuum): from 1.9 min (30 atoms, 36 k-points, 6 steps) to 33 min (105 atoms, 12 k-points, 13 steps) on 16 vCPUs (AMD EPYC), summing to 96 min.", "r²SCAN single point, 10 runs (spin-polarised): from 1.9 min (30 atoms, 72 k-points, cell with vacuum) to 17 min (90 atoms, 36 k-points, cell with vacuum) on 16 vCPUs, summing to 62 min.", "Together these used 46 vCPU-hours.", "These runs were for 6 cuts of its faces together."]}}